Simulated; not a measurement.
{"title": "First ligand exchange, on chlorinated α-Al₂O₃(0001), with 5.1 terminal Cl and 5.1 bridging OH per nm²: ZrCl₄ binds at O–H and loses Cl as HCl", "sort": "first ligand exchange", "process": "Steps of this sort occur in a precursor's half-cycle of atomic layer deposition. These molecules and this surface are one of many combinations that were calculated for comparison, and need not be a working process.", "equation": "O–H* + ZrCl₄ → O–ZrCl₃* + HCl", "notation": "A star marks what is bound to the surface.", "surface": "chlorinated α-Al₂O₃(0001), with 5.1 terminal Cl and 5.1 bridging OH per nm²", "molecules": ["ZrCl₄, zirconium tetrachloride", "HCl, hydrogen chloride"], "series": [{"series": "on several surfaces: ZrCl₄ binds at X–H and loses Cl as HCl", "what_changes": "the surface", "here": "chlorinated α-Al₂O₃(0001), with 5.1 terminal Cl and 5.1 bridging OH per nm²"}, {"series": "on chlorinated α-Al₂O₃(0001), with 5.1 terminal Cl and 5.1 bridging OH per nm²: MCl₄ binds at O–H and loses Cl as HCl", "what_changes": "the central atom M", "here": "Zr"}, {"series": "on chlorinated α-Al₂O₃(0001), with 5.1 terminal Cl and 5.1 bridging OH per nm²: ZrL₄ binds at O–H and loses L as HL", "what_changes": "the ligand L", "here": "Cl"}], "method": {"slab": "The slab was cut from the bulk crystal, with 4 Al–O₃–Al layers, of which the lowest is held. One HCl was split at each outer Al. Its back has the same ending, which is held too. The cell has r²SCAN+rVV10's own lattice constants. For this record DFT relaxed all but the 49 held atoms of the slab's 168 (Al₅₆H₁₄O₈₄Cl₁₄), in a periodic cell of 12.58 by 12.58 Å at 120° (1.37 nm²) that is 30 Å high. Any DFT that went into making the slab beforehand, as for its lattice constants, was done in our DFT code, another plane-wave PAW code.", "dft": "Plane-wave PAW DFT in VASP 6.6.1, with a cutoff of 500 eV, the Γ point alone, Gaussian smearing of 0.01 eV and a dipole correction. Each gas is one molecule in a box, at the same cutoff. The PAW datasets are VASP's Al, Cl_h, H_GW, O_GW_new and Zr_sv_GW, whose projectors are applied in real space on slabs. Structures were converged on r²SCAN+rVV10's own forces, to 0.03 eV/Å unless a doubt says otherwise, by our optimiser, in which a learned potential only chooses the next point, or for some of this step's minima by a preconditioned L-BFGS on DFT's forces alone. Each energy is then a single point from a fresh start, with its total moment held at a whole number. Where a closed shell on a slab had orbitals that polarise easily, or a narrow gap, a start with opposed moments was tried too, and a triplet if that won, if the gap was narrow or, in r²SCAN+rVV10, if one atom had filled and empty levels close together. A molecule with a small gap was tried at other total moments. Other methods began from r²SCAN+rVV10's moments, and on a slab kept an open shell's total. The lowest state is given, and that search can miss a lower one. The values in HSE06-D3(BJ), rev-vdW-DF2 and RPBE are such single points on r²SCAN+rVV10's structures, and not those methods' own minima or saddles. RPBE has no dispersion term, so can put a state that dispersion binds, as it does a large adsorbed molecule, far too high. Short launches in RPBE start each run, seed its spins, and print the charges of r²SCAN+rVV10's orbitals, which they then hold still. Their energies and forces, of which VASP can warn, aren't used.", "search": "Paths were searched with the potential PET-MAD (PET-MAD-S 1.6, learned from r²SCAN without spin), with D3(BJ) added. From 12 choices of reacting atoms it relaxed 200 poses with the bonds half made, tried to climb from 17 of them to saddles, and drove the bonds from 20 other starts, and found 11 paths, repeats included. The choices were of these sorts: at an OH bonded to three Al, with that group's own hydrogen; at an O atom bonded to three Al, with the proton of a neighbour, an OH bonded to three Al; at an OH bonded to three Al, with that group's own hydrogen, from a start that also touches an O atom bonded to three Al. A second learned potential made 133 further searches for saddles and relaxed 200 poses of the adsorbed gas. The path that is given began as the second potential's proposal. 6 of the lowest paths were then tried in DFT. The record gives one that runs downhill from the gas if there is one, and otherwise the lowest, preferring those without side reactions. Each saddle has a negative curvature in DFT, and was followed down on both sides. A lower path, or another reaction altogether, may exist. Any barrier between the gas and the path's start wasn't searched for in DFT. For the product, DFT also began from a like step's form, with this step's elements put in and relaxed on a learned potential.", "zero_point_terms": "They are harmonic, from the vibrations of 13 atoms at and around the reacting bonds, with all the others held. Each is for r²SCAN+rVV10's own states, and needn't suit a method whose value is between others. DFT's are from central differences of 0.03 Å, which soften the turning of an X–H, so that a free H₂'s or HF's reads up to about 200i cm⁻¹. "}, "known_errors": ["This sort of step missed our check against measurements. Against 4 measured apparent activation energies, of silanes with silica's OH and of water with Al–CH₃, with zero-point terms added, r²SCAN+rVV10 was off by 0.27 eV on average (31% of their mean size), and too low in 2. On the same structures the error was 0.26 eV (30%) in HSE06-D3(BJ), 0.28 eV (33%) in rev-vdW-DF2, 0.48 eV (56%) in RPBE. Of 5 differences over 0.3 eV between those cases, r²SCAN+rVV10 had the right sign in 3, and was off by 0.45 eV (55%) on average. One reference was measured in supercritical CO₂, and one is our slope through two measured rates. No barrier of a metal precursor, or on a nitride, was checked. As a rough test of energies, one molecule's ligand exchanges in r²SCAN+rVV10 released this share of a whole cycle's measured heat, which includes the film's condensation: 72% for Al₂O₃. These checks, and any counts of repeated searches, are from calculations in our DFT code, another code. On our DFT code's structures for 81 cases, VASP's barriers and energies differed from that code's by a mean 0.016 eV in r²SCAN+rVV10 (1.4% of their mean size), by 0.009 eV or less in HSE06-D3(BJ) and RPBE (under 1%), and by 0.031 eV in rev-vdW-DF2 (3%). In the 38 quickest of 64 cases that were repeated whole, r²SCAN+rVV10's values differed by a median 0.013 eV (1%). But three of those searches ended with another path or site, and had values up to fourfold, or 1.5 eV, apart.", "In 97 random steps of this kind, searched with one potential, a second search with twice the tries found a path more than 0.1 eV lower, or one with no barrier, in 16, where barriers averaged 0.9 eV. Three slower ones hadn't ended, and neither search can find a mechanism that wasn't among its routes.", "In our DFT code, a finer k-mesh moved barriers and reaction energies by under 0.01 eV on average (under 1%), and by 0.17 eV at most.", "Energies are electronic ones, extrapolated to no smearing, with no zero-point, thermal or entropy terms and no spin–orbit coupling. They hold for this slab and coverage, and the slab's size wasn't varied for this case."], "doubts": ["Some of these results are doubtful; see the notes after them."], "reacting_bonds": {"site_and_mechanism": "at an OH bonded to three Al, with that group's own hydrogen, from a start that also touches an O atom bonded to three Al (as the search began, since a pair that it drew together doesn't meet on the path)", "bonds_to_form": ["H159–Cl170", "Zr169–O147"], "bonds_to_break": ["O147–H159"], "pairs_that_the_search_drew_together": ["Zr169–O134"], "bonds_free_to_break_or_stay": ["Zr169–Cl170"]}, "outcome": "Two saddles were found on the path.", "values": [{"quantity": "barrier", "definition": "The energy of saddle 2 less that of the adsorbed complex. It's the path's largest rise from a minimum to a later saddle. The path itself starts 0.05 eV above the latter, and no barrier between those two was calculated.", "eV": {"r²SCAN+rVV10": 1.97, "HSE06-D3(BJ)": 1.89, "rev-vdW-DF2": 1.91, "RPBE": 2.96}, "agreement": "The slab's 3 methods with dispersion span 0.08 eV, or 4% of r²SCAN+rVV10's value.", "zero_point_term_to_add_eV": {"r²SCAN+rVV10": -0.11}}, {"quantity": "saddle's energy from the gas", "definition": "The energy of saddle 2 less that of the reactants apart. It's negative where the saddle lies below the gas's level.", "eV": {"r²SCAN+rVV10": 1.57, "HSE06-D3(BJ)": 1.34, "rev-vdW-DF2": 1.58, "RPBE": 3.88}, "agreement": "The slab's 3 methods with dispersion agree on the sign, and span 0.24 eV, or 15% of r²SCAN+rVV10's value. RPBE, without dispersion, has the same sign as r²SCAN+rVV10.", "zero_point_term_to_add_eV": {"r²SCAN+rVV10": -0.09}}, {"quantity": "reverse barrier", "definition": "The energy of saddle 1 less that of intermediate 1. It's the largest such rise on the way back from the path's end.", "eV": {"r²SCAN+rVV10": 0.27, "HSE06-D3(BJ)": 0.28, "rev-vdW-DF2": 0.29, "RPBE": 0.49}, "agreement": "The slab's 3 methods with dispersion span 0.02 eV, or 7% of r²SCAN+rVV10's value.", "zero_point_term_to_add_eV": {"r²SCAN+rVV10": -0.01}}, {"quantity": "largest rise", "definition": "Each method's own largest rise from one state to a later one, between the reactants and the products, among the states that it calculated. In r²SCAN+rVV10 it's from the adsorbed complex to saddle 2.", "eV": {"r²SCAN+rVV10": 1.97, "HSE06-D3(BJ)": 1.89, "rev-vdW-DF2": 1.91, "RPBE": 3.91}, "agreement": "The slab's 3 methods with dispersion span 0.08 eV, or 4% of r²SCAN+rVV10's value.", "zero_point_term_to_add_eV": {"r²SCAN+rVV10": -0.11}}, {"quantity": "adsorption energy", "definition": "The energy of the adsorbed complex less that of the reactants apart. It's negative where the gas binds, before it reacts. Only places near the reacting sites were searched.", "eV": {"r²SCAN+rVV10": -0.4, "HSE06-D3(BJ)": -0.55, "rev-vdW-DF2": -0.33, "RPBE": 0.92}, "agreement": "The slab's 3 methods with dispersion agree on the sign, and span 0.22 eV, or 55% of r²SCAN+rVV10's value. RPBE, without dispersion, has the opposite sign to r²SCAN+rVV10.", "zero_point_term_to_add_eV": {"r²SCAN+rVV10": 0.01}}, {"quantity": "reaction energy", "definition": "The energy of the products apart less that of the reactants apart. It's negative where the step releases energy. The surface after was relaxed from this path's end, and may not be in its lowest form.", "eV": {"r²SCAN+rVV10": 1.31, "HSE06-D3(BJ)": 1.06, "rev-vdW-DF2": 1.27, "RPBE": 2.83}, "agreement": "The slab's 3 methods with dispersion agree on the sign, and span 0.25 eV, or 19% of r²SCAN+rVV10's value. RPBE, without dispersion, has the same sign as r²SCAN+rVV10.", "zero_point_term_to_add_eV": {"r²SCAN+rVV10": -0.14}}, {"quantity": "reaction energy to the lowest product found", "definition": "The same equation's energy, to the lowest product found, which DFT relaxed from a form that this or a like step had reached. This case's series take this value. Its route or site, before it relaxed: with the Zr on three O and one of the face's Cl, and two of its own Cl bridging to Al. In it O133 is bonded to Al148, Al125, Al116 and Zr169; O134 is bonded to Al123, Al150, Al116 and Zr169; O145 is bonded to Al152, Al120, Al116 and Zr169; Zr169 is bonded to O134, O133, O145, Cl171, Cl172, Cl173 and Cl164. It's the lower of the two in r²SCAN+rVV10, but in RPBE the product of the plain reaction energy lies lower.", "eV": {"r²SCAN+rVV10": 0.96, "HSE06-D3(BJ)": 0.63, "rev-vdW-DF2": 0.91, "RPBE": 3.21}, "agreement": "The slab's 3 methods with dispersion agree on the sign, and span 0.33 eV, or 34% of r²SCAN+rVV10's value. RPBE, without dispersion, has the same sign as r²SCAN+rVV10."}, {"quantity": "reaction energy before anything leaves", "definition": "The energy of the path's end less that of the reactants apart.", "eV": {"r²SCAN+rVV10": 1.56, "HSE06-D3(BJ)": 1.32, "rev-vdW-DF2": 1.56, "RPBE": 3.91}, "agreement": "The slab's 3 methods with dispersion agree on the sign, and span 0.24 eV, or 15% of r²SCAN+rVV10's value. RPBE, without dispersion, has the same sign as r²SCAN+rVV10.", "zero_point_term_to_add_eV": {"r²SCAN+rVV10": -0.08}}, {"quantity": "desorption energy of what leaves", "definition": "The energy of the products apart less that of the path's end. It includes the surface's relaxation afterwards, and no barrier to it was searched for.", "eV": {"r²SCAN+rVV10": -0.25, "HSE06-D3(BJ)": -0.26, "rev-vdW-DF2": -0.29, "RPBE": -1.08}, "agreement": "The slab's 3 methods with dispersion agree on the sign, and span 0.04 eV, or 16% of r²SCAN+rVV10's value. RPBE, without dispersion, has the same sign as r²SCAN+rVV10.", "zero_point_term_to_add_eV": {"r²SCAN+rVV10": -0.06}}], "rate_constants": {"about": "log₁₀ of rates in s⁻¹ over one saddle at one site, by harmonic transition-state theory. Each takes its method's energies, and r²SCAN+rVV10's quantum vibrations of the atoms that the zero-point terms cover, with those under 50 cm⁻¹ raised to that. The spread is that of the methods with dispersion. It isn't the whole error, since tunnelling, other paths, anharmonic motion and the other atoms' entropy are left out. None is given where a barrier is too low for the theory, or from a molecule that the method binds by under 3kT. They haven't been checked against measurements, and aren't rates of growth or etching.", "tables": [{"of": "From the gas over saddle 2. It's for a free site and an ideal gas at 1 Torr, and holds while adsorbed molecules mostly desorb again. None is given where they would mostly fill the site.", "rates": [{"celsius": 100, "log10_per_second": {"r²SCAN+rVV10": -20.5, "HSE06-D3(BJ)": -17.5, "rev-vdW-DF2": -20.6, "RPBE": -51.7}, "spread_in_decades": 3.1}, {"celsius": 200, "log10_per_second": {"r²SCAN+rVV10": -16.1, "HSE06-D3(BJ)": -13.7, "rev-vdW-DF2": -16.2, "RPBE": -40.7}, "spread_in_decades": 2.5}, {"celsius": 300, "log10_per_second": {"r²SCAN+rVV10": -13.2, "HSE06-D3(BJ)": -11.2, "rev-vdW-DF2": -13.3, "RPBE": -33.5}, "spread_in_decades": 2.1}, {"celsius": 400, "log10_per_second": {"r²SCAN+rVV10": -11.1, "HSE06-D3(BJ)": -9.4, "rev-vdW-DF2": -11.2, "RPBE": -28.4}, "spread_in_decades": 1.8}]}, {"of": "From the adsorbed complex over saddle 2. The molecule can desorb instead, so this doesn't rank gases by how readily they react.", "rates": [{"celsius": 100, "log10_per_second": {"r²SCAN+rVV10": -13.0, "HSE06-D3(BJ)": -11.9, "rev-vdW-DF2": -12.2, "RPBE": null}, "spread_in_decades": 1.1}, {"celsius": 200, "log10_per_second": {"r²SCAN+rVV10": -7.7, "HSE06-D3(BJ)": -6.8, "rev-vdW-DF2": -7.0, "RPBE": null}, "spread_in_decades": 0.9}, {"celsius": 300, "log10_per_second": {"r²SCAN+rVV10": -4.2, "HSE06-D3(BJ)": -3.5, "rev-vdW-DF2": -3.7, "RPBE": null}, "spread_in_decades": 0.7}, {"celsius": 400, "log10_per_second": {"r²SCAN+rVV10": -1.7, "HSE06-D3(BJ)": -1.1, "rev-vdW-DF2": -1.3, "RPBE": null}, "spread_in_decades": 0.6}]}, {"of": "Backwards from intermediate 1 over saddle 1. The molecule can desorb instead, so this doesn't rank gases by how readily they react.", "rates": [{"celsius": 100, "log10_per_second": {"r²SCAN+rVV10": 9.2, "HSE06-D3(BJ)": 9.1, "rev-vdW-DF2": 8.9, "RPBE": 6.1}, "spread_in_decades": 0.3}, {"celsius": 200, "log10_per_second": {"r²SCAN+rVV10": 10.0, "HSE06-D3(BJ)": 9.9, "rev-vdW-DF2": 9.8, "RPBE": 7.6}, "spread_in_decades": 0.2}, {"celsius": 300, "log10_per_second": {"r²SCAN+rVV10": 10.5, "HSE06-D3(BJ)": 10.5, "rev-vdW-DF2": 10.3, "RPBE": 8.5}, "spread_in_decades": 0.2}, {"celsius": 400, "log10_per_second": {"r²SCAN+rVV10": 10.9, "HSE06-D3(BJ)": 10.8, "rev-vdW-DF2": 10.7, "RPBE": 9.2}, "spread_in_decades": 0.2}]}]}, "notes": ["HSE06-D3(BJ)'s exact exchange is on VASP's coarser grid (PRECFOCK = Fast). "], "states": {"about": "All of these are r²SCAN+rVV10's, unless a key names another method. An atom's number is its place in the cell, and a bonded neighbour is any atom within about 1.3 times the sum of the covalent radii, which at a saddle can be a mere contact. Energies count from the surface before the step, with any arriving gas far away. An imaginary wavenumber is from DFT's curvature along a direction that the optimiser's model gave, so its size is roughly a lower limit. Stiff vibrations are the harmonic ones above 1300 cm⁻¹, of the atoms around the reacting bonds alone. A slab's gap and edges are those of the whole thin slab at its k-points, surface states and underside included, so they aren't the material's own. Where a molecule has no bound empty level, its LUMO is a state of its box. The dipole is the whole cell's, and is positive where its positive end is on top. Bader's charges are from VASP's smooth valence density, in basins that critic2 found, and in tests lay up to 0.23 e from those of our DFT code (about 6% of Si's, and 10% of H's). ", "in_order": [{"state": "the surface before the step", "is": "a minimum", "lengths_Å": {"O147–H159": 0.98}, "stiff_vibrations_per_cm": [3598], "bonded_neighbours_Å": {"O134": "Al150 1.74, Al123 1.78, Al116 1.88", "O147": "H159 0.98, Al154 1.84, Al123 1.92, Al117 2.11", "H159": "O147 0.98"}, "bader_charges_e": {"O134": -1.65, "O147": -1.54, "H159": 0.67}, "gap_eV": {"r²SCAN+rVV10": 5.96, "HSE06-D3(BJ)": 6.88}, "band_edges_from_the_vacuum_eV": {"r²SCAN+rVV10": {"highest_filled": -8.76, "lowest_empty": -2.81}, "HSE06-D3(BJ)": {"highest_filled": -9.46, "lowest_empty": -2.58}}, "dipole_e_Å": -0.01}, {"state": "the arriving gas", "is": "a molecule of ZrCl₄", "lengths_Å": {"Zr169–Cl170": 2.32}, "bonded_neighbours_Å": {"Zr169": "Cl172 2.32, Cl171 2.32, Cl170 2.32, Cl173 2.32", "Cl170": "Zr169 2.32"}, "bader_charges_e": {"Zr169": 2.34, "Cl170": -0.58}, "homo_lumo_gap_eV": {"r²SCAN+rVV10": 5.3, "HSE06-D3(BJ)": 6.2}}, {"state": "the adsorbed complex", "is": "a minimum off the path, the lowest that was found with the gas whole, which may lie at another site", "energy_eV": -0.4, "lengths_Å": {"Zr169–Cl170": 2.3, "Zr169–Cl163": 2.6, "Cl171–Al154": 2.41}, "stiff_vibrations_per_cm": [3589], "bonded_neighbours_Å": {"Al154": "O129 1.75, O137 1.77, O147 1.89, Cl163 2.37, Cl171 2.41", "Cl163": "Al154 2.37, Zr169 2.60", "Zr169": "Cl170 2.30, Cl173 2.32, Cl172 2.32, Cl163 2.60, Cl171 2.61", "Cl170": "Zr169 2.30", "Cl171": "Al154 2.41, Zr169 2.61"}, "bader_charges_e": {"Al154": 2.47, "Cl163": -0.74, "Zr169": 2.35, "Cl170": -0.54, "Cl171": -0.74, "sum over the atoms from the gas": -0.04}, "gap_eV": {"r²SCAN+rVV10": 4.55, "HSE06-D3(BJ)": 5.49}, "dipole_e_Å": 0.2, "other_bonds_since_the_reactants": "Al154–Cl171 and Cl163–Zr169 formed"}, {"state": "the path's start", "is": "a minimum", "energy_eV": -0.35, "lengths_Å": {"H159–Cl170": 2.1, "Zr169–O147": 4.8, "O147–H159": 0.99, "Zr169–O134": 6.09, "Zr169–Cl170": 2.42}, "other_bonds_since_the_reactants": "Cl163–Zr169 formed"}, {"state": "saddle 1", "is": "a saddle", "energy_eV": 0.51, "lengths_Å": {"H159–Cl170": 1.3, "Zr169–O147": 4.79, "O147–H159": 2.46, "Zr169–O134": 5.71, "Zr169–Cl170": 2.79}, "angles_deg": {"O147–H159–Cl170": 140, "Zr169–Cl170–H159": 113, "H159–O147–Zr169": 45, "Cl170–Zr169–O147": 48}, "stiff_vibrations_per_cm": [2708], "bonded_neighbours_Å": {"O134": "Al150 1.73, Al123 1.79, Al116 1.87", "O147": "Al154 1.72, Al123 1.82, Al117 1.90", "H159": "Cl170 1.30", "Zr169": "Cl172 2.30, Cl171 2.31, Cl173 2.31, Cl163 2.56, Cl170 2.79", "Cl170": "H159 1.30, Zr169 2.79"}, "bader_charges_e": {"O134": -1.65, "O147": -1.65, "H159": 0.38, "Zr169": 2.34, "Cl170": -0.35}, "gap_eV": {"r²SCAN+rVV10": 3.69, "HSE06-D3(BJ)": 4.68}, "dipole_e_Å": 0.65, "other_bonds_since_the_reactants": "Cl163–Zr169 formed"}, {"state": "intermediate 1", "is": "a minimum", "energy_eV": 0.24, "lengths_Å": {"H159–Cl170": 1.33, "Zr169–O147": 4.9, "O147–H159": 4.65, "Zr169–O134": 5.8, "Zr169–Cl170": 2.77}, "stiff_vibrations_per_cm": [2292], "bonded_neighbours_Å": {"O134": "Al150 1.73, Al123 1.79, Al116 1.86", "O147": "Al154 1.71, Al123 1.79, Al117 1.88", "H159": "Cl170 1.33", "Zr169": "Cl172 2.30, Cl173 2.31, Cl171 2.31, Cl163 2.55, Cl170 2.77", "Cl170": "H159 1.33, Zr169 2.77"}, "bader_charges_e": {"O134": -1.65, "O147": -1.65, "H159": 0.4, "Zr169": 2.35, "Cl170": -0.4}, "gap_eV": {"r²SCAN+rVV10": 3.61, "HSE06-D3(BJ)": 4.58}, "dipole_e_Å": 0.81, "other_bonds_since_the_reactants": "Cl163–Zr169 formed"}, {"state": "saddle 2", "is": "a saddle", "energy_eV": 1.57, "lengths_Å": {"H159–Cl170": 1.32, "Zr169–O147": 2.63, "O147–H159": 2.35, "Zr169–O134": 3.98, "Zr169–Cl170": 2.65}, "angles_deg": {"O147–H159–Cl170": 111, "Zr169–Cl170–H159": 98, "H159–O147–Zr169": 78, "Cl170–Zr169–O147": 71}, "stiff_vibrations_per_cm": [2489], "bonded_neighbours_Å": {"O134": "Al150 1.74, Al123 1.79, Al116 1.88", "O147": "Al154 1.74, Al123 1.87, Zr169 2.63", "H159": "Cl170 1.32", "Zr169": "Cl172 2.31, Cl173 2.32, Cl171 2.36, Cl163 2.62, Cl170 2.65, O147 2.63", "Cl170": "H159 1.32, Zr169 2.65"}, "bader_charges_e": {"O134": -1.65, "O147": -1.62, "H159": 0.41, "Zr169": 2.37, "Cl170": -0.38}, "gap_eV": {"r²SCAN+rVV10": 3.45, "HSE06-D3(BJ)": 4.38}, "dipole_e_Å": 0.33, "other_bonds_since_the_reactants": "Cl163–Zr169 formed, and Al117–O147 parted"}, {"state": "the path's end", "is": "a minimum", "energy_eV": 1.56, "lengths_Å": {"H159–Cl170": 1.31, "Zr169–O147": 2.36, "O147–H159": 2.4, "Zr169–O134": 3.85, "Zr169–Cl170": 2.66}, "stiff_vibrations_per_cm": [2525], "bonded_neighbours_Å": {"O134": "Al150 1.74, Al123 1.78, Al116 1.88", "O147": "Al154 1.75, Al123 1.92, Zr169 2.36", "H159": "Cl170 1.31", "Zr169": "Cl172 2.33, Cl173 2.33, Cl171 2.38, Cl170 2.66, Cl163 2.69, O147 2.36", "Cl170": "H159 1.31, Zr169 2.66"}, "bader_charges_e": {"O134": -1.65, "O147": -1.59, "H159": 0.4, "Zr169": 2.4, "Cl170": -0.36}, "gap_eV": {"r²SCAN+rVV10": 3.57, "HSE06-D3(BJ)": 4.5}, "dipole_e_Å": 0.19, "other_bonds_since_the_reactants": "Cl163–Zr169 formed, and Al117–O147 parted"}, {"state": "the surface after the step", "is": "a minimum", "lengths_Å": {"Zr169–O147": 2.27, "Zr169–O134": 3.49}, "bonded_neighbours_Å": {"O134": "Al150 1.73, Al123 1.78, Al116 1.87", "O147": "Al154 1.77, Al123 1.90, Zr169 2.27", "Zr169": "O147 2.27, Cl172 2.32, Cl171 2.38, Cl173 2.39, Cl163 2.70, Cl167 2.76"}, "bader_charges_e": {"O134": -1.65, "O147": -1.58, "Zr169": 2.42}, "gap_eV": {"r²SCAN+rVV10": 3.43, "HSE06-D3(BJ)": 4.4}, "band_edges_from_the_vacuum_eV": {"r²SCAN+rVV10": {"highest_filled": -7.89, "lowest_empty": -4.46}, "HSE06-D3(BJ)": {"highest_filled": -8.53, "lowest_empty": -4.13}}, "dipole_e_Å": 0.12, "other_bonds_since_the_reactants": "Cl163–Zr169 and Cl167–Zr169 formed, and Al117–O147 parted"}, {"state": "the leaving gas", "is": "a molecule of HCl", "lengths_Å": {"H159–Cl170": 1.28}, "stiff_vibrations_per_cm": [2977], "bonded_neighbours_Å": {"H159": "Cl170 1.28", "Cl170": "H159 1.28"}, "bader_charges_e": {"H159": 0.3, "Cl170": -0.3}, "homo_lumo_gap_eV": {"r²SCAN+rVV10": 7.79, "HSE06-D3(BJ)": 8.31}}]}, "structures": {"about": "Positions in Å of the reacting groups and the atoms that hold them, with the vacuum along +z. The slab is periodic in its plane, so two bonded atoms may be printed a cell apart. The minima and saddles are r²SCAN+rVV10's.", "the path's start": "Al116 -2.73 6.74 14.00; Al117 -3.63 11.41 14.02; Al123 -1.74 9.26 14.35; O134 -2.90 8.21 15.21; O147 -2.06 10.86 15.39; Al150 -4.37 8.81 15.90; Al154 -0.71 11.98 15.86; H159 -2.61 10.78 16.21; Cl163 -0.03 12.43 17.86; Zr169 -1.65 11.60 20.11; Cl170 -3.09 11.22 18.21; Cl171 0.18 10.22 20.47; Cl172 -1.31 13.80 20.76; Cl173 -3.14 10.84 21.72", "saddle 1": "Al116 -2.73 6.76 13.98; Al117 -3.58 11.37 14.13; Al123 -1.76 9.30 14.36; O134 -2.89 8.18 15.19; O147 -2.14 10.83 15.27; Al150 -4.33 8.83 15.90; Al154 -0.83 11.87 15.68; H159 -3.22 11.68 17.31; Cl163 -0.28 12.09 17.88; Zr169 -1.07 10.78 19.93; Cl170 -3.42 11.33 18.55; Cl171 1.10 10.23 20.50; Cl172 -1.60 12.42 21.45; Cl173 -2.25 8.91 20.59", "saddle 2": "Al116 -2.73 6.76 14.01; Al117 -3.67 11.40 14.01; Al123 -1.72 9.28 14.52; O134 -2.95 8.19 15.21; O147 -1.92 10.67 15.76; Al150 -4.41 8.86 15.90; Al154 -0.76 11.96 15.74; H159 -3.55 11.84 16.97; Cl163 -0.40 12.57 17.85; Zr169 -1.26 10.13 18.25; Cl170 -3.53 11.51 18.24; Cl171 1.03 9.58 18.20; Cl172 -1.46 10.48 20.52; Cl173 -2.17 7.99 18.16", "the path's end": "Al116 -2.73 6.76 14.01; Al117 -3.70 11.41 13.96; Al123 -1.69 9.27 14.54; O134 -2.95 8.20 15.20; O147 -1.83 10.61 15.90; Al150 -4.41 8.87 15.89; Al154 -0.72 11.96 15.80; H159 -3.56 11.88 16.99; Cl163 -0.30 12.55 17.87; Zr169 -1.27 10.07 18.13; Cl170 -3.46 11.58 18.26; Cl171 1.04 9.52 18.15; Cl172 -1.47 10.42 20.42; Cl173 -2.12 7.89 18.11"}, "notes_on_the_results": {"doubts": ["What leaves is still bonded at the path's end (Zr169–Cl170), yet its leaving costs little or nothing. The surface's rearrangement afterwards probably hides that cost, so the desorption energy and the largest rise may be far too low."]}, "run_times": ["search for the step's paths with the learned potential PET-MAD and D3(BJ) (173 atoms): 10,800 s on 16 vCPUs (AMD EPYC).", "first guesses at the step's saddles with the learned potential PET-MAD and D3(BJ) (173 atoms): 775 s on 16 vCPUs (AMD EPYC).", "searches for saddles and their ends with a learned potential, and not DFT, 3 runs (173 atoms): 18 to 322 s each on one shared H100.", "turning groups about their bonds, with no energies: 5 s on 4 vCPUs (AMD EPYC).", "relaxations with a learned potential, and not DFT, 2 runs (171 to 173 atoms): 44 to 47 s each on one shared H100.", "checks of the proposed structures with the learned potential PET-MAD and D3(BJ), 2 runs (173 atoms): 60 to 422 s each on 8 vCPUs (AMD EPYC).", "r²SCAN+rVV10 relaxation in VASP, with the learned potential PET-MAD choosing the steps, 12 runs (168 to 173 atoms): 418 to 1,810 s each on 32 vCPUs (AMD EPYC, Intel Xeon).", "r²SCAN+rVV10 single point in VASP, after a rough start in RPBE, 18 runs (168 to 173 atoms): 303 to 1,673 s each on 32 vCPUs (AMD EPYC, Intel Xeon).", "r²SCAN+rVV10 relaxation of a molecule in VASP, with the learned potential PET-MAD choosing the steps, 2 runs (2 to 5 atoms): 77 to 318 s each on 8 vCPUs (AMD EPYC, Intel Xeon).", "r²SCAN+rVV10 single point of a molecule in VASP, after a rough start in RPBE, 2 runs (2 to 5 atoms): 110 to 165 s each on 8 vCPUs (AMD EPYC).", "r²SCAN+rVV10 search for saddles and their ends in VASP, with the learned potential PET-MAD choosing the steps (173 atoms): 19,218 s on 32 vCPUs (AMD EPYC).", "search for the lowest product with the learned potential PET-MAD and D3(BJ) (173 atoms): 528 s on 16 vCPUs (Intel Xeon).", "relaxations with the learned potential PET-MAD and D3(BJ) (171 atoms): 155 s on 16 vCPUs (Intel Xeon).", "r²SCAN+rVV10 relaxation in VASP, by a preconditioned L-BFGS (171 atoms): 3,633 s on 32 vCPUs (AMD EPYC).", "rev-vdW-DF2 single point in VASP, after a rough start in RPBE, 8 runs (168 to 173 atoms): 241 to 547 s each on 16 vCPUs (AMD EPYC, Intel Xeon).", "RPBE single point in VASP, after a rough start in RPBE, 8 runs (168 to 173 atoms): 222 to 409 s each on 16 vCPUs (AMD EPYC, Intel Xeon).", "HSE06-D3(BJ) single point in VASP, after a rough start in RPBE, 8 runs (168 to 173 atoms): 862 to 1,612 s each on 32 vCPUs (AMD EPYC, Intel Xeon).", "rev-vdW-DF2 single point of a molecule in VASP, after a rough start in RPBE, 2 runs (2 to 5 atoms): 39 to 103 s each on 8 vCPUs (AMD EPYC, Intel Xeon).", "RPBE single point of a molecule in VASP, after a rough start in RPBE, 2 runs (2 to 5 atoms): 17 to 34 s each on 8 vCPUs (AMD EPYC).", "HSE06-D3(BJ) single point of a molecule in VASP, after a rough start in RPBE, 2 runs (2 to 5 atoms): 25 to 48 s each on 8 vCPUs (AMD EPYC).", "r²SCAN+rVV10 force constants by finite differences in VASP, 7 runs (168 to 173 atoms): 6,724 to 22,445 s each on 32 vCPUs (AMD EPYC, Intel Xeon).", "r²SCAN+rVV10 force constants by finite differences in VASP, 2 runs (2 to 5 atoms): 272 to 1,954 s each on 8 vCPUs (AMD EPYC)."]}